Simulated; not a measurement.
{"formula": "BiRuO4", "space_group": "C2/c", "property": "surface energy and band edges", "of": {"face": "(1 1 -1)", "termination": "O, with half a plane of Bi at 0.14 Å and O at 0.94 Å beneath it as cut"}, "method": {"name": "r²SCAN on a slab, with HSE06 for the band edges that are marked so", "program": "dft", "known_error": "Magnets with a gap are untested, and on ten faces of other crystals ionisation energies were on average 0.8 eV too low in r²SCAN and 0.4 eV off in HSE06, and up to 1.7 and 1.1 too low."}, "notes": ["The slab was started in the crystal's magnetic order, and no other was tried at the face.", "The moments are sizes, for each element's outermost atoms, however deep those lie. Each is within a sphere whose radius is about 0.4 of its atom's shortest bond, so a change in that bond at the face changes the value by that alone.", "The cut isn't flat, but goes round some atoms.", "The cut breaks 4.8 Bi–O (2.28 Å) and 4.8 Ru–O (1.95 Å) bonds per nm², besides 14.4 Bi–O (2.80 to 2.96 Å) contacts, for the two new faces together.", "The slab's atoms weren't shaken in DFT, so any distortion that orders the orbitals at the face may have been missed. In our tests with a U on six faces whose ions have a choice of orbitals, shaking lowered two surface energies, by 12 and 23%.", "The slab is bare and stoichiometric. A learned potential (PET-OMat) chose its cut and starting positions, from which r²SCAN relaxed it, with its middle held. A reconstruction may have been missed.", "The remaining notes are on the crystal's structure and ground state.", "The magnetic orders were compared without spin–orbit coupling, which is strong on Ru, and can change which is lowest.", "r²SCAN can choose the wrong magnetic order, or give one to a crystal that really has none."], "caution": "The crystal's structure or ground state is in some doubt; see the notes after the results.", "values": {"surface_energy_J_per_m2": 0.79, "ionisation_energy_eV": 5.01, "electron_affinity_eV": 4.7, "ionisation_energy_hse06_eV": 5.68, "electron_affinity_hse06_eV": 4.48, "gap_at_face_eV": 0.31, "tensile_surface_stress_averaged_over_directions_N_per_m": -0.4, "outer_atoms_move_out_from_slab_middle_A": {"O": -0.07}, "moment_within_spheres_of_topmost_atoms_μB": {"Ru": 1.23}, "their_moment_within_spheres_in_the_crystal_μB": {"Ru": 1.35}}, "structure": {"cell": {"a": 11.837, "b": 4.838, "c": 5.386, "beta": 105.18}, "sites": [["Bi", "4e", 0, 0.2546, 0.25], ["Ru", "4c", 0.25, 0.25, 0], ["O", "8f", 0.0964, 0.4055, 0.9605], ["O", "8f", 0.1914, 0.0446, 0.6802]], "relaxed_in": "r²SCAN", "starting_structure": "a calculated one from the Open Quantum Materials Database", "slab": {"atoms": 72, "thickness_A": 21.4, "surface_cell": {"a": 6.39, "b": 7.24, "gamma": 64.3}}}, "ground_state": {"method": "r²SCAN", "program": "dft", "energy_above_hull_meV_per_atom": 0, "magnetic_order": "antiferromagnetic"}, "notes_on_the_results": {"notes": ["The values leave out spin–orbit coupling, which takes the crystal's gap from 0.31 to 0.24 eV, and can move both band edges.", "The remaining notes are on the crystal's structure and ground state.", "Without a U, the gap in r²SCAN of a compound with moments on an open d shell can be several times too narrow."]}, "run_times": {"this_property": ["The learned potential PET-OMat, first guess at the structure, which DFT may not use (12 atoms): 8 s on 4 vCPUs (Intel Xeon).", "The learned potential PET-OMat, screening and relaxations of candidate slabs, 3 runs (at most 96 atoms): from 1.8 min (1 face) to 9.9 min (14 faces) on 16 vCPUs (Intel Xeon), summing to 14 min.", "r²SCAN single point, 15 runs (spin-polarised): from 16 s (12 atoms, 200 k-points) to 13 min (60 atoms, 99 k-points, cell with vacuum) on 16 vCPUs (Intel Xeon), summing to 56 min.", "r²SCAN relaxation in a fixed cell, 7 runs (spin-polarised, cell with vacuum): from 2.9 min (144 atoms, 5 k-points, 7 steps) to 16 min (36 atoms, 20 k-points, 15 steps) on 16 vCPUs, summing to 46 min.", "HSE06 single point with band energies (12 atoms, 48 k-points, bands at 3 k-points, spin-polarised): 73 s on 16 vCPUs (Intel Xeon).", "r²SCAN single point with band energies (12 atoms, 48 k-points, bands at 1 k-point, spin-polarised): 19 s on 4 vCPUs (Intel Xeon).", "r²SCAN single point with band energies, 3 runs (spin-polarised): from 13 s (12 atoms, 128 k-points, bands at 1 k-point) to 11 min (144 atoms, 12 k-points, bands at 14 k-points, cell with vacuum) on 16 vCPUs (Intel Xeon), summing to 16 min.", "HSE06 single point, 3 runs (spin-polarised, cell with vacuum): from 6.0 min (48 atoms, 9 k-points) to 26 min (96 atoms, 4 k-points) on 16 vCPUs (Intel Xeon), summing to 43 min.", "Together these used 47 vCPU-hours.", "These runs were for 3 cuts of its faces together."]}}